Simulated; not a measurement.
{"formula": "SrMnO(BO3)", "space_group": "Pnma", "property": "magnetic ground state among collinear orders", "method": {"name": "r²SCAN+U (U = 1.7 eV on Mn)", "program": "dft", "known_error": "On oxides and halides with a U in our tests, it told rightly whether a magnet has a net moment or is an antiferromagnet in 158 of 184, missed measured ordered moments by 0.3 μB on average, and gave an order to 10 of 11 that really have none. Its competing phases and elements may have used one too. Put on one zero, their energies agreed within 0.13 meV per atom in nine of ten, but about one magnetic run in fifty ended in another state."}, "notes": ["The moments are spins alone, and a site's is that within a sphere whose radius is about 0.4 of its atom's shortest bond.", "A label such as O2 counts that element's sites, in the structure's order.", "In our tests on oxides, the gap in r²SCAN with a U missed measured ones by 0.5 eV on average, and was about as often too wide as too narrow."], "caution": "Some of these results are doubtful; see the notes after them.", "values": {"magnetic_order": "ferromagnetic", "kind_of_order_is_decided_in_this_method": false, "net_moment_μB_per_formula_unit": 4.0, "magnetisation_T": 0.56, "site_moments_μB": {"Mn": 3.29, "O2": 0.06}, "list_of_orders": [{"order": "parallel spins", "energy_meV_per_magnetic_atom": 0}, {"order": "spins opposed in none of the Mn–Mn pairs at 2.99 Å, half at 5.45 Å and all at 6.15 Å", "energy_meV_per_magnetic_atom": 0.3}, {"order": "spins opposed in none of the Mn–Mn pairs at 2.99 Å, half at 5.45 Å and none at 6.15 Å", "energy_meV_per_magnetic_atom": 0.3}, {"order": "spins opposed in none of the Mn–Mn pairs at 2.99 Å, all at 5.45 Å and none at 6.15 Å", "energy_meV_per_magnetic_atom": 0.6}, {"order": "spins opposed in all of the Mn–Mn pairs at 2.99 Å, all at 5.45 Å and none at 6.15 Å", "energy_meV_per_magnetic_atom": 24}]}, "structure": {"cell": {"a": 6.152, "b": 5.986, "c": 8.987}, "sites": [["Sr", "4c", 0.0143, 0.25, 0.3521], ["Mn", "4a", 0, 0, 0], ["B", "4c", 0.1936, 0.25, 0.7427], ["O", "4c", 0.1259, 0.25, 0.0889], ["O", "4c", 0.2323, 0.25, 0.5915], ["O", "8d", 0.1725, 0.0478, 0.8168]], "relaxed_in": "r²SCAN+U (U = 1.7 eV on Mn)", "starting_structure": "a calculated one from the Open Quantum Materials Database"}, "ground_state": {"method": "r²SCAN+U", "program": "dft", "energy_above_hull_meV_per_atom": 0}, "notes_on_the_results": {"notes": ["By their coarse meshes of k-points, the list's energies can be several meV off.", "The magnetic order is undecided, since the lowest states are too close to rank with confidence. One of them has opposed spins and no net moment, and the values are for another.", "This is the lowest state found from 14 collinear starts. The list's distances and energies, per Mn, are from rougher runs with fewer k-points, on the structure relaxed from parallel spins. With the full k-points, and relaxed only where that promised a gain, the best other state of short period lies 0.6 meV per Mn higher. An order that turns over less often, as with two layers up and two down, lies closer to parallel spins, at +0.3 meV per Mn with the full k-points, but isn't counted as the best other state. The gap depends on the order: in r²SCAN+U and on the same k-points, another state, with opposed spins and no net moment, has a gap that is 0.18 eV wider. In the rougher runs, an opposed order at +0.6 meV per Mn has a gap in r²SCAN+U that is 0.33 eV wider than parallel spins'. The list leaves out further states, from +10.7 up.", "The electrons with a U may settle in several states, and this is the lowest that a search found in this cell."]}}